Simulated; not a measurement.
{"guest": "Ni", "face": "ScSi(010)", "about": "Ni in place of Sc, from the face inwards. That bears on whether it gathers at the face of a growing film of ScSi, or is buried in it. The face was cut from the crystal with a = 3.98, b = 9.87, c = 3.66 Å, with Sc outermost.", "method": "Plane-wave PAW DFT in VASP 6.6.1, with its usual datasets at 450 eV. rev-vdW-DF2 made the structures, from the proposals of the learned potential PET-MAD. RPBE, BEEF-vdW and r²SCAN+rVV10 are single points on those, with all lengths scaled to each one's own lattice. The face is an ideal one, in a small cell with no other defect, and energies are electronic unless they say otherwise. The slab is Sc24Si24, 12.5 Å thick with its lowest 16 atoms held, in a cell of 0.58 nm² by 26.1 Å. Its k-mesh is 3×3 for structures and 4×4 shifted for energies, which are extrapolated from a Gaussian smearing of 0.2 eV, and have a dipole correction. The slab's runs have no spin, and each state was tested for a magnet from one start in rev-vdW-DF2. Against rev-vdW-DF2's, lengths are +1.2% in RPBE, +0.1% in BEEF-vdW, +0.2% in r²SCAN+rVV10. The guest is counted from ferromagnetic solid Ni, and the atom that it replaces from solid Sc, which needn't be in equilibrium with this compound.", "search": "One Sc atom was replaced in each of 3 of its planes. At each site, PET-MAD relaxed 32 starts up to 1.5 Å off the site, and DFT the lowest one or two that stayed within 2.4 Å of it and left the other atoms on theirs. Any structure in which whole planes of the film had slid was set aside, even if lower, since these values are for the unfaulted film. The guest may be lower between the atoms, on top of the face, or where a neighbour has filled the site, none of which is sought here, and nor is any barrier.", "known_errors": ["Our check against measurements, mostly quoted ones, had only lone atoms in pure metals, with no halogen and only two on a lattice site. It added the interstitials' zero-point energies. For the deepest H's energy against the enthalpy of solution in the bulk, in 14 cases (H), rev-vdW-DF2 was off by a mean 0.11 eV (24% of their mean size), and by 21% in the changes between them, which met our mark. The first figure is 42% in RPBE, 52% in BEEF-vdW and 23% in r²SCAN+rVV10. For the face's state against the deepest, beside the enthalpy of segregation, in 15 cases (C, S, Si and H), rev-vdW-DF2 was off by a mean 0.29 eV (23% of their mean size), and by 56% in the changes between them, which missed our mark. The first figure is 25% in RPBE, 25% in BEEF-vdW and 30% in r²SCAN+rVV10. Those on a lattice site were off by 0.70 eV (50%) and 0.75 eV (79%), against measurements that we had marked beforehand as weak.", "In random samples, the differences between a case's states and tops moved by a mean 0.01 eV (1% of their mean size) and at most 0.10 eV, in 174 cases, with two more k-points each way in rev-vdW-DF2. Lone atoms' formation energies then moved by a mean 0.01 eV (1% of their mean size) and at most 0.14 eV, in 171 cases. The Bader charges' grid wasn't tested.", "Our DFT code, a second code with its own datasets, differed on the energies between states and tops by a mean 0.02 eV (1% of their mean size) and at most 0.14 eV, in 122 cases, and in r²SCAN+rVV10 by a mean 0.02 eV (1% of their mean size) and at most 0.15 eV, in 122 cases. It didn't repeat the formation energies.", "On lattice sites, a larger slab moved those differences in rev-vdW-DF2 by a mean 0.11 eV (13% of their mean size) and at most 0.53 eV, in 18 cases, and the formation energies by a mean 0.09 eV (5% of their mean size) and at most 0.59 eV, in 20 cases.", "Between the atoms, a larger slab moved those differences in rev-vdW-DF2 by a mean 0.08 eV (4% of their mean size) and at most 0.37 eV, in 9 cases, and the formation energies by a mean 0.05 eV (4% of their mean size) and at most 0.20 eV, in 9 cases.", "With three times the starts, on the same potential, 1 of 119 states and 1 of 15 tops were new or over 0.05 eV lower."], "sites": [{"site_under_the_outermost_atoms_Å": 0.0, "the_guest_lies": "in the site", "formation_energy_eV": {"rev-vdW-DF2": 1.43, "RPBE": 1.28, "BEEF-vdW": 1.32, "r²SCAN+rVV10": 1.67, "range": "0.39 eV, 27% of their mean size", "signs": "agree"}, "energy_over_that_at_4.8_Å_eV": {"rev-vdW-DF2": -0.88, "RPBE": -0.85, "BEEF-vdW": -0.87, "r²SCAN+rVV10": -0.9, "range": "0.05 eV, 6% of their mean size", "signs": "agree"}, "in_rev-vdW-DF2": {"move_off_the_site_Å": 0.65, "height_over_the_clean_face's_outermost_atoms_Å": -0.65, "nearest_neighbours_Å": {"Si": [2.42, 2.43, 2.62, 2.62, 2.62, 2.62], "Sc": [2.76, 2.76]}, "bader_charge_e": -0.31, "largest_move_of_a_film_atom_Å": 0.1, "it_and_its_neighbours_Å": "Ni 0.00 0.00 -0.65; Si -1.95 0.00 -2.08; Si 1.96 0.00 -2.08; Si -1.90 1.78 -0.39; Si -1.90 -1.79 -0.39; Si 1.90 1.78 -0.39; Si 1.90 -1.79 -0.38; Sc 0.00 1.87 -2.67; Sc 0.00 -1.88 -2.67"}}, {"site_under_the_outermost_atoms_Å": 2.6, "the_guest_lies": "beside or over the vacancy, rather than in it", "formation_energy_eV": {"rev-vdW-DF2": 2.28, "RPBE": 2.08, "BEEF-vdW": 2.16, "r²SCAN+rVV10": 2.51, "range": "0.43 eV, 19% of their mean size", "signs": "agree"}, "energy_over_that_at_4.8_Å_eV": {"rev-vdW-DF2": -0.03, "RPBE": -0.05, "BEEF-vdW": -0.02, "r²SCAN+rVV10": -0.06, "range": "0.04 eV, of values near zero", "signs": "too near zero to tell"}, "in_rev-vdW-DF2": {"move_off_the_site_Å": 0.83, "height_over_the_clean_face's_outermost_atoms_Å": -3.03, "nearest_neighbours_Å": {"Si": [2.35, 2.35, 2.4, 2.81], "Sc": [2.87, 2.87]}, "bader_charge_e": -0.42, "largest_move_of_a_film_atom_Å": 0.17, "it_and_its_neighbours_Å": "Ni 0.00 0.00 -3.03; Si 1.17 -1.83 -2.12; Si 1.17 1.83 -2.12; Si -0.71 0.00 -5.32; Si 1.16 0.00 -0.47; Sc 1.26 -1.83 -4.84; Sc 1.26 1.83 -4.84"}}, {"site_under_the_outermost_atoms_Å": 4.8, "the_guest_lies": "in the site", "formation_energy_eV": {"rev-vdW-DF2": 2.31, "RPBE": 2.12, "BEEF-vdW": 2.19, "r²SCAN+rVV10": 2.56, "range": "0.44 eV, 19% of their mean size", "signs": "agree"}, "in_rev-vdW-DF2": {"move_off_the_site_Å": 0.76, "height_over_the_clean_face's_outermost_atoms_Å": -4.59, "nearest_neighbours_Å": {"Si": [2.37, 2.37, 2.42, 2.73]}, "bader_charge_e": -0.34, "largest_move_of_a_film_atom_Å": 0.22, "it_and_its_neighbours_Å": "Ni 0.00 0.00 -4.59; Si 1.27 -1.82 -5.40; Si 1.27 1.82 -5.40; Si -0.59 0.00 -2.25; Si 1.27 0.00 -7.00"}}], "run_times": ["rev-vdW-DF2 single points on a crystal at several volumes in VASP, 3 runs (1 to 4 atoms): 356 to 665 s each on 16 vCPUs (AMD EPYC).", "RPBE single points on a crystal at several volumes in VASP, 3 runs (1 to 4 atoms): 41 to 237 s each on 16 vCPUs (AMD EPYC).", "BEEF-vdW single points on a crystal at several volumes in VASP, 3 runs (1 to 4 atoms): 380 to 801 s each on 16 vCPUs (AMD EPYC, Intel Xeon).", "r²SCAN+rVV10 single points on a crystal at several volumes in VASP, 3 runs (1 to 4 atoms): 106 to 716 s each on 16 vCPUs (AMD EPYC, Intel Xeon).", "a search with the learned potential PET-MAD, 4 runs (48 atoms): 33 to 42 s each on 16 vCPUs (AMD EPYC).", "rev-vdW-DF2 relaxation of a slab in VASP, with the learned potential PET-MAD choosing the steps, 7 runs (48 atoms): 479 to 983 s each on 16 vCPUs (AMD EPYC, Intel Xeon).", "rev-vdW-DF2 single point on a slab in VASP, with Bader's charges by critic2, 6 runs (48 atoms): 404 to 862 s each on 16 vCPUs (AMD EPYC, Intel Xeon).", "RPBE, BEEF-vdW and r²SCAN+rVV10 single points on a slab in VASP, 4 runs (48 atoms): 854 to 1,540 s each on 16 vCPUs (AMD EPYC).", "rev-vdW-DF2 test for spin in VASP, 4 runs (48 atoms): 996 to 4,239 s each on 16 vCPUs (AMD EPYC, Intel Xeon)."]}